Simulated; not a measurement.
{"material": "amorphous SiO₂/largely crystalline HfO₂ with an oxide layer of 75% La and 25% Mg", "family": "dipole layers between amorphous silica and largely crystalline hafnia", "design": {"dopant": "La", "codopant": "Mg", "share": 25}, "added_cations_1e14_per_cm2": {"La": 5.44, "Mg": 1.81}, "method": "Learned potentials made this structure. NEP89 quenched the two films, and PET-MAD relaxed them, and then, with every mass set to 25 u, melted the middle of the stack at 5000 K, held it at 3200 K for 4.5 ps, cooled it to 1400 K in 9 ps and then to 100 K, and relaxed it. r²SCAN at 500 eV (PAW, Γ point, dipole correction) then relaxed it for up to 12 steps, towards 0.12 eV/Å. Atoms tagged 0 stayed where the potentials put them, and those tagged 2 moved as one body. The undoped stacks' and crystalline oxides' values were calculated beforehand in the DFT code, with the same PAW files. A threshold shift is the vacuum step of a blank, which is the same stack with a layer of HfO₂, less this stack's.", "check_against_measurements": "This method missed its check: for six elements, differences between mean shifts were 0.32 V off, where 0.25 was allowed and predicting no change gives 0.44. That supports a large change's direction, and not its size. The other quantities are unchecked.", "limits": "There is no silicon channel, gate metal or fixed charge, and the layer was put at the interface by hand. The potentials have no explicit long-range electrostatics. PET-MAD's energies favour large dipoles more than r²SCAN's do, so it probably exaggerates differences between layers. The slab's free faces can set its gap. The melt's height is fixed by an assumed volume for each oxide, which the added thickness mostly repeats.", "note": "This is one small glass. Its step scatters from glass to glass by 0.6 to 1.2 V, depending on the layer, so only the mean of many is a prediction. A state's shares are as the DFT code divides it among the atoms, and another division would give other shares.", "zero_of_the_shifts": "The blank only adds HfO₂ to HfO₂, which should shift nothing, yet its vacuum step lies 0.26 ± 0.05 V from that of the stack with no layer, for an unknown cause. So the zero of these shifts is unsure by about that much, and those from the blank were mostly more negative than the measured ones.", "threshold_shift_of_all_cells_V": {"mean": -0.544, "standard_error": 0.069, "cells": 126, "mean_from_the_stack_with_no_layer": -0.279}, "r2SCAN": {"vacuum_step_hafnia_less_silica_eV": -2.111, "slab_gap_eV": 3.673, "highest_filled_state_shares": {"O": 0.95, "Si": 0.03, "Hf": 0.0, "Mg": 0.01, "La": 0.01}, "lowest_empty_state_shares": {"O": 0.39, "Si": 0.0, "Hf": 0.61, "Mg": 0.0, "La": 0.0}, "threshold_shift_V": 0.286, "largest_force_left_eV_per_angstrom": 0.081, "dopants": {"La": {"effective_coordination_number": 5.37, "oxygen_bond_angstrom": 2.444, "share_of_its_oxygens_on_Si": 0.6, "share_of_its_oxygens_on_Hf": 0.44}, "Mg": {"effective_coordination_number": 4.36, "oxygen_bond_angstrom": 2.001, "share_of_its_oxygens_on_Si": 0.44, "share_of_its_oxygens_on_Hf": 0.56}}, "Si_O_Si_bridges": 41, "oxygens_on_one_Si": 14, "O_O_bonds": 0}, "structure_from_the_learned_potentials": {"cell_angstrom": [10.5, 10.5, 29.0], "elements": "O Si O O O O O O Si Si O O O Si O O O Si O O Si O O O Si Si O Si Si Si Si O O O O O O Si Si O Si O Si O O O O O Si Si O O O Si O O O Si O O Si O Si O O Si Si O O O O O Hf O O O Hf O O O O O O O O O Hf O Hf O O O O O O O Hf O O O O O Hf O Hf O O O Hf O Hf Hf Hf O O O Hf O Hf Hf O O O Hf Hf O Hf O Hf O O Hf O O O Hf O Hf Hf Hf O Hf O O Mg O O O La O La O O O O La La La O O O La Mg", "tags": "1100001100011111010100011011000110001000100101011100010010010101011010002121112222112222121221221112211112122222121211112112212221221111121221111111111111111111111", "positions_angstrom": [[8.765, 3.527, 11.907], [0.68, 1.25, 9.215], [7.84, 9.416, 5.616], [8.157, 5.403, 7.405], [1.144, 0.239, 5.863], [3.814, 4.537, 5.603], [6.13, 8.803, 10.353], [6.677, 0.798, 9.664], [5.002, 1.686, 6.138], [2.759, 5.348, 6.566], [5.724, 2.92, 5.392], [3.201, 1.954, 10.822], [4.176, 10.365, 9.482], [3.069, 0.319, 10.61], [4.571, 2.042, 13.069], [1.456, 5.333, 13.978], [7.448, 3.324, 8.914], [1.184, 5.781, 12.422], [1.737, 1.59, 7.985], [3.342, 10.003, 11.948], [8.158, 5.497, 5.778], [0.932, 2.723, 5.665], [3.029, 6.828, 5.984], [9.342, 4.839, 9.814], [9.663, 8.062, 11.69], [9.995, 9.21, 8.668], [9.882, 8.516, 10.141], [10.02, 3.755, 10.925], [6.322, 9.556, 6.182], [4.019, 7.942, 6.6], [8.679, 4.283, 8.456], [5.282, 5.674, 9.941], [10.269, 6.657, 12.25], [1.177, 5.092, 6.465], [6.14, 9.698, 7.8], [0.122, 8.522, 5.62], [10.45, 0.148, 14.895], [4.744, 5.787, 8.462], [5.435, 4.437, 5.847], [9.903, 0.354, 8.718], [4.336, 2.756, 11.618], [5.652, 0.36, 5.522], [0.051, 3.935, 6.243], [2.615, 9.407, 16.559], [9.838, 3.474, 7.637], [5.558, 2.894, 10.484], [8.956, 8.503, 7.656], [1.535, 0.219, 10.136], [10.317, 9.157, 14.343], [6.241, 2.249, 9.092], [4.578, 7.365, 8.037], [5.369, 8.294, 5.768], [9.338, 4.465, 5.289], [6.484, 8.265, 11.837], [8.583, 6.984, 5.378], [2.973, 9.179, 6.51], [0.076, 2.471, 10.079], [1.333, 9.26, 6.467], [5.412, 1.902, 7.684], [0.825, 4.395, 11.606], [9.041, 8.372, 6.034], [5.742, 6.885, 12.293], [1.845, 1.586, 6.365], [6.185, 9.294, 13.042], [5.596, 4.886, 7.409], [2.541, 8.009, 15.693], [5.752, 9.991, 9.329], [3.397, 1.702, 5.956], [8.053, 7.787, 11.868], [3.217, 5.222, 8.149], [0.969, 8.95, 8.023], [6.674, 5.241, 5.148], [6.542, 7.81, 23.425], [6.599, 6.012, 19.936], [10.498, 6.072, 23.799], [3.924, 7.915, 14.872], [0.113, 0.71, 19.58], [9.914, 2.576, 20.036], [2.44, 9.568, 23.846], [5.245, 9.559, 23.795], [2.759, 4.312, 22.022], [0.039, 4.323, 21.835], [4.413, 9.613, 20.124], [1.388, 9.343, 19.554], [2.441, 6.062, 23.84], [8.015, 0.813, 22.034], [6.541, 0.811, 23.422], [7.687, 9.564, 23.852], [0.083, 4.452, 19.602], [0.046, 0.815, 21.838], [9.316, 9.571, 20.201], [10.491, 2.575, 23.789], [2.765, 0.813, 22.031], [9.642, 4.904, 17.93], [5.296, 7.805, 21.837], [8.017, 7.818, 22.041], [2.869, 5.9, 18.437], [9.459, 7.77, 18.082], [7.663, 2.16, 16.182], [5.288, 4.309, 21.829], [2.435, 2.567, 23.841], [3.825, 7.8, 18.373], [5.539, 1.084, 19.83], [6.805, 0.301, 18.47], [3.107, 2.629, 17.733], [0.047, 7.829, 21.846], [9.621, 0.487, 17.932], [8.011, 4.319, 22.029], [3.879, 6.062, 22.312], [7.682, 2.564, 23.84], [9.129, 6.068, 22.325], [1.291, 4.316, 23.419], [6.114, 1.086, 16.733], [5.294, 0.806, 21.834], [4.344, 0.867, 18.076], [5.244, 6.055, 23.791], [5.346, 7.673, 19.713], [9.243, 4.09, 15.257], [0.021, 7.845, 19.748], [7.995, 6.199, 18.394], [5.24, 2.563, 23.788], [7.813, 6.224, 16.265], [2.173, 6.658, 16.608], [1.297, 7.818, 23.429], [1.292, 0.816, 23.423], [4.118, 2.6, 20.071], [3.88, 9.563, 22.317], [7.687, 6.06, 23.85], [9.125, 2.568, 22.315], [6.847, 4.495, 17.898], [10.497, 9.576, 23.81], [3.875, 2.563, 22.311], [1.827, 1.146, 18.52], [1.789, 4.022, 18.63], [6.699, 2.648, 19.933], [7.373, 4.186, 15.904], [5.964, 10.012, 15.634], [6.537, 4.312, 23.417], [3.011, 9.791, 18.464], [9.133, 9.568, 22.329], [2.766, 7.815, 22.034], [5.598, 4.255, 19.608], [1.309, 6.303, 19.614], [9.287, 6.103, 20.198], [8.29, 9.498, 18.404], [4.74, 2.47, 16.154], [9.081, 8.238, 14.903], [2.086, 2.867, 16.066], [4.189, 10.265, 13.928], [10.193, 9.207, 12.705], [3.742, 3.952, 14.536], [2.348, 6.613, 11.767], [6.837, 8.015, 18.415], [1.161, 8.225, 14.779], [4.201, 4.426, 17.981], [6.67, 7.892, 15.022], [6.868, 4.728, 11.893], [10.183, 1.957, 16.132], [4.087, 5.984, 20.146], [4.206, 4.302, 12.122], [6.165, 4.619, 14.37], [10.302, 6.086, 15.66], [4.095, 6.184, 11.412]]}, "structure_after_r2SCAN": {"cell_angstrom": [10.5, 10.5, 29.0], "elements": "O Si O O O O O O Si Si O O O Si O O O Si O O Si O O O Si Si O Si Si Si Si O O O O O O Si Si O Si O Si O O O O O Si Si O O O Si O O O Si O O Si O Si O O Si Si O O O O O Hf O O O Hf O O O O O O O O O Hf O Hf O O O O O O O Hf O O O O O Hf O Hf O O O Hf O Hf Hf Hf O O O Hf O Hf Hf O O O Hf Hf O Hf O Hf O O Hf O O O Hf O Hf Hf Hf O Hf O O Mg O O O La O La O O O O La La La O O O La Mg", "tags": "1100001100011111010100011011000110001000100101011100010010010101011010002121112222112222121221221112211112122222121211112112212221221111121221111111111111111111111", "positions_angstrom": [[8.834, 3.54, 11.911], [0.686, 1.251, 9.213], [7.84, 9.416, 5.616], [8.157, 5.403, 7.405], [1.144, 0.239, 5.863], [3.814, 4.537, 5.603], [6.246, 8.815, 10.271], [6.686, 0.837, 9.67], [5.002, 1.686, 6.138], [2.759, 5.348, 6.566], [5.724, 2.92, 5.392], [3.179, 2.008, 10.814], [4.204, 10.391, 9.506], [3.08, 0.367, 10.608], [4.676, 2.272, 12.977], [1.782, 5.579, 13.78], [7.448, 3.324, 8.914], [1.309, 5.92, 12.245], [1.737, 1.59, 7.985], [3.351, 10.074, 11.955], [8.158, 5.497, 5.778], [0.932, 2.723, 5.665], [3.029, 6.828, 5.984], [9.321, 4.854, 9.82], [9.746, 8.16, 11.678], [9.995, 9.21, 8.668], [9.87, 8.464, 10.099], [10.064, 3.781, 10.912], [6.322, 9.556, 6.182], [4.019, 7.942, 6.6], [8.679, 4.283, 8.456], [5.355, 5.711, 9.906], [10.37, 6.793, 12.336], [1.177, 5.092, 6.465], [6.14, 9.698, 7.8], [0.122, 8.522, 5.62], [10.935, 0.566, 14.467], [4.744, 5.787, 8.462], [5.435, 4.437, 5.847], [9.903, 0.354, 8.718], [4.308, 2.902, 11.52], [5.652, 0.36, 5.522], [0.051, 3.935, 6.243], [2.941, 9.82, 16.251], [9.838, 3.474, 7.637], [5.514, 2.968, 10.39], [8.956, 8.503, 7.656], [1.551, 0.229, 10.127], [10.644, 9.544, 14.097], [6.229, 2.267, 9.07], [4.578, 7.365, 8.037], [5.369, 8.294, 5.768], [9.338, 4.465, 5.289], [6.561, 8.353, 11.781], [8.583, 6.984, 5.378], [2.973, 9.179, 6.51], [0.113, 2.495, 10.074], [1.333, 9.26, 6.467], [5.412, 1.902, 7.684], [0.846, 4.501, 11.553], [9.041, 8.372, 6.034], [5.796, 6.993, 12.199], [1.845, 1.586, 6.365], [6.266, 9.471, 12.896], [5.596, 4.886, 7.409], [2.823, 8.362, 15.478], [5.777, 10.026, 9.318], [3.397, 1.702, 5.956], [8.142, 7.907, 11.968], [3.217, 5.222, 8.149], [0.969, 8.95, 8.023], [6.674, 5.241, 5.148], [6.974, 8.266, 23.081], [7.003, 6.478, 19.591], [10.93, 6.528, 23.455], [4.225, 8.157, 14.732], [0.508, 1.15, 19.233], [10.304, 3.015, 19.714], [2.872, 10.024, 23.502], [5.677, 10.015, 23.451], [3.191, 4.768, 21.678], [0.471, 4.779, 21.492], [4.818, 10.045, 19.799], [1.778, 9.756, 19.207], [2.873, 6.518, 23.496], [8.447, 1.269, 21.69], [6.973, 1.267, 23.078], [8.119, 10.02, 23.508], [0.478, 4.891, 19.272], [0.478, 1.27, 21.495], [9.712, 10.009, 19.85], [10.923, 3.031, 23.446], [3.196, 1.269, 21.687], [10.053, 5.346, 17.597], [5.728, 8.26, 21.493], [8.449, 8.273, 21.697], [3.237, 6.338, 18.172], [9.852, 8.182, 17.744], [8.068, 2.518, 15.868], [5.72, 4.765, 21.485], [2.867, 3.023, 23.497], [4.224, 8.235, 18.033], [5.965, 1.517, 19.5], [7.229, 0.704, 18.167], [3.534, 3.06, 17.507], [0.479, 8.285, 21.502], [10.068, 0.923, 17.565], [8.443, 4.775, 21.685], [4.311, 6.518, 21.968], [8.114, 3.02, 23.496], [9.561, 6.523, 21.981], [1.723, 4.772, 23.075], [6.495, 1.504, 16.449], [5.726, 1.262, 21.49], [4.748, 1.265, 17.778], [5.676, 6.511, 23.447], [5.756, 8.128, 19.345], [9.575, 4.466, 14.938], [0.411, 8.279, 19.406], [8.389, 6.617, 18.056], [5.672, 3.018, 23.444], [8.159, 6.564, 15.932], [2.39, 7.077, 16.421], [1.729, 8.273, 23.085], [1.724, 1.272, 23.08], [4.531, 3.051, 19.712], [4.312, 10.019, 21.974], [8.119, 6.516, 23.506], [9.556, 3.024, 21.972], [7.259, 4.89, 17.605], [10.929, 10.031, 23.466], [4.307, 3.019, 21.967], [2.274, 1.573, 18.306], [2.197, 4.458, 18.361], [7.096, 3.092, 19.609], [7.717, 4.522, 15.596], [6.234, 10.437, 15.392], [6.969, 4.768, 23.073], [3.402, 10.218, 18.151], [9.565, 10.024, 21.986], [3.197, 8.271, 21.69], [6.007, 4.71, 19.27], [1.699, 6.729, 19.368], [9.67, 6.545, 19.862], [8.731, 9.926, 17.998], [5.165, 2.95, 15.995], [9.401, 8.77, 14.817], [2.463, 3.214, 15.85], [4.334, 10.558, 13.828], [10.373, 9.403, 12.49], [3.998, 4.343, 14.358], [2.34, 6.752, 11.398], [7.208, 8.426, 17.965], [1.485, 8.588, 14.509], [4.585, 4.915, 17.668], [6.983, 8.312, 14.898], [6.975, 4.826, 11.703], [10.569, 2.377, 15.704], [4.506, 6.455, 19.828], [4.126, 4.457, 11.961], [6.48, 4.854, 14.077], [10.592, 6.504, 15.338], [4.145, 6.374, 11.291]]}, "run_times": ["melt and quench of 2 cells with the learned potential PET-MAD, 64 runs (163 atoms): 2,056 to 5,463 s each on 4 vCPUs (AMD EPYC, Intel Xeon).", "r²SCAN relaxation, 126 runs (163 atoms): 130 to 1,142 s each on 16 vCPUs (AMD EPYC, Intel Xeon).", "HSE06 single point, 4 runs (163 atoms): 418 to 1,018 s each on 16 vCPUs (AMD EPYC, Intel Xeon)."]}